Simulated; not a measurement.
{"formula": "VBO3", "space_group": "R-3c", "property": "surface energy and band edges", "of": {"face": "(0 1 -1 8)", "termination": "O, with VBO at 0.49 Å beneath it as cut"}, "method": {"name": "r²SCAN+U (U = 1 eV on V) on a slab, with HSE06 for the band edges that are marked so", "program": "dft", "known_error": "Magnets with a gap are untested, and on ten faces of other crystals ionisation energies were on average 0.8 eV too low in r²SCAN and 0.4 eV off in HSE06, and up to 1.7 and 1.1 too low. No slab in those tests had a U."}, "notes": ["The slab was started in the crystal's magnetic order, and no other was tried at the face.", "The band edges are the crystal's own, and leave out the face's states in the gap.", "The moments are sizes, for each element's outermost atoms, however deep those lie. Each is within a sphere whose radius is about 0.4 of its atom's shortest bond, so a change in that bond at the face changes the value by that alone.", "The cut breaks 14.7 V–O (2.03 Å) bonds per nm², for the two new faces together.", "The slab is bare and stoichiometric. A learned potential (PET-OMat) chose its cut and starting positions, from which r²SCAN+U relaxed it, with its middle held. A reconstruction may have been missed.", "The remaining notes are on the crystal's structure and ground state.", "The measured crystal that matches it was made under high pressure, and may be only metastable at normal pressure.", "In our tests on oxides, the gap in r²SCAN with a U missed measured ones by 0.5 eV on average, and was about as often too wide as too narrow.", "r²SCAN+U can choose the wrong magnetic order, or give one to a crystal that really has none."], "caution": "Some of these results are doubtful; see the notes after them.", "structure": {"cell": {"a": 4.628, "c": 14.55}, "sites": [["V", "6b", 0, 0, 0], ["B", "6a", 0, 0, 0.25], ["O", "18e", 0.2976, 0, 0.25]], "relaxed_in": "r²SCAN+U (U = 1 eV on V)", "starting_structure": "a measured one from the Crystallography Open Database", "slab": {"atoms": 110, "thickness_A": 18.2, "surface_cell": {"a": 4.63, "b": 11.74, "gamma": 90.0}}}, "values": {"surface_energy_J_per_m2": 1.37, "ionisation_energy_eV": 5.63, "electron_affinity_eV": 4.5, "ionisation_energy_hse06_eV": 6.65, "electron_affinity_hse06_eV": 3.82, "gap_at_face_eV": 0.96, "filled_surface_states_above_valence_top_eV": 0.17, "tensile_surface_stress_averaged_over_directions_N_per_m": 0.1, "outer_atoms_move_out_from_slab_middle_A": {"O": 0.03}, "moment_within_spheres_of_topmost_atoms_μB": {"V": 1.49}, "their_moment_within_spheres_in_the_crystal_μB": {"V": 1.61}}, "ground_state": {"method": "r²SCAN+U", "program": "dft", "energy_above_hull_meV_per_atom": 0, "magnetic_order": "ferromagnetic"}, "notes_on_the_results": {"notes": ["In HSE06 the crystal and the slab may have their open shells in different states, so its band edges are less sure.", "In the slab's middle, the orbitals that have a U started from the crystal's own filling. Near its faces they went on from a thinner slab's, which had started from that too. The free atoms were slightly shaken. Some or all of the outer V ions ended in another filling than the crystal's. The outer ions' other fillings weren't searched, and one may lie lower."]}, "run_times": {"this_property": ["The learned potential PET-OMat, first guess at the structure, which DFT may not use (10 atoms): 7 s on 4 vCPUs (Intel Xeon).", "The learned potential PET-OMat, screening and relaxations of candidate slabs, 3 runs (at most 96 atoms): from 1.8 min (1 face) to 5.2 min (13 faces) on 16 vCPUs (AMD EPYC), summing to 10 min.", "r²SCAN+U relaxation in a fixed cell, 10 runs (spin-polarised): from 15 s (10 atoms, 135 k-points, 5 steps) to 6.8 min (100 atoms, 12 k-points, cell with vacuum, 7 steps) on 16 vCPUs (AMD EPYC), summing to 21 min.", "r²SCAN+U single point, 2 runs (10 atoms, spin-polarised): 11 s (150 k-points) and 14 s (135 k-points) on 4 vCPUs (AMD EPYC).", "r²SCAN+U single point, 12 runs (spin-polarised): from 16 s (20 atoms, 84 k-points) to 6.2 min (100 atoms, 12 k-points, cell with vacuum) on 16 vCPUs (AMD EPYC), summing to 19 min.", "r²SCAN+U single point with band energies, 3 runs (spin-polarised, cell with vacuum): from 1.8 min (60 atoms, 15 k-points, bands at 29 k-points) to 6.5 min (100 atoms, 24 k-points, bands at 29 k-points) on 16 vCPUs (AMD EPYC), summing to 13 min.", "r²SCAN+U single point with band energies (10 atoms, 108 k-points, bands at 1 k-point, spin-polarised): 6 s on 4 vCPUs (AMD EPYC).", "HSE06 single point with band energies (10 atoms, 108 k-points, bands at 1 k-point, spin-polarised): 18 s on 16 vCPUs (Intel Xeon).", "HSE06 single point, 3 runs (6 k-points, spin-polarised, cell with vacuum): from 18 min (40 atoms) to 2.1 h (70 atoms) on 16 vCPUs (AMD EPYC), summing to 3.2 h.", "Together these used 69 vCPU-hours.", "These runs were for 3 cuts of its faces together."]}}